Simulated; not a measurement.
{"property": "migration barrier of a dopant or an impurity", "host": "CdTe", "host_structure": "zinc-blende", "guest": "O", "defect": "interstitial O", "charge": -2, "unpaired_electrons": 0, "choice_of_charge": "A rough first look in r²SCAN tried the charges +2, 0 and −2, and set aside +2, for which it had no lowest form that held its carriers. This one was taken as the lowest of the rest over part of the gap. It needn't be the stable one at a given Fermi level.", "definition": "The highest point of the lowest path that was found on which the guest can travel without end in at least one direction, counted from the defect's lowest form (a form is a relaxed local minimum), at a fixed charge and spin. As for diffusion in equilibrium, the path needn't pass through that form, though a guest that starts there has to get out of it first. The guest may take a host atom's site while that atom stays beside it (within 3.3 Å for the lowest form, unless the path has a lower one, and about 4.7 Å on the way, or 0.3 Å more in the larger cell). It leaves out the energy to form the defect, and any trapping at others.", "method": "Plane-wave PAW DFT in our DFT code, on the host's r²SCAN lattice, with the supercell fixed and all atoms free. Forms were relaxed from many starts and joined by climbing-image elastic bands, in r²SCAN at 420 eV, in 64 sites with 2×2×2 k-points. The search then went on from its low forms and hops in 128 sites with one mean-value k-point. In all it took 49 relaxations and 20 bands in r²SCAN. r²SCAN's barrier is from single points on the deciding structures, at 520 eV with 2×2×2 k-points. HSE06's adds to each of those the change from r²SCAN to HSE06 in the 64-site cell, where both relaxed the forms and the bands. HSE06 had no search of its own. The barrier has no spin polarisation. Single points at 420 eV, with the searches' k-points, then tested the lowest form and the highest saddle against r²SCAN's triplet and, if that lay under 2.5 eV above, against a start with opposite spins. Warnings about magnetism can come from those. A charged cell has a uniform background, and no correction, which would nearly cancel in a barrier. There is no zero-point, thermal, spin–orbit or added dispersion term.", "known_errors": "Against measured barriers of interstitials, r²SCAN missed 13 in covalent semiconductors, mostly silicon, by 0.11 eV on average (at worst 0.75 too low); 5 of H, Li and He in TiO₂, SnO₂ and In₂O₃ by 0.42 eV on average (at worst 1.15 too low); and 10 loosely measured ones, most in nitrides, by 0.43 eV on average (at worst 1.15 too low). HSE06 did about as well. None was of a halogen or in HfO₂, ZrO₂ or Al₂O₃, and a measured barrier can include trapping or be along a harder direction. The search can miss a lower form or path. A second one, with other random starts and twice the effort, moved 3 of 97 barriers by over 0.1 eV. VASP, on the same structures, came within 0.02 eV of 18 r²SCAN barriers of closed-shell defects in hosts with a gap, on average, and 0.11 at worst.", "doubts": ["Some of these results are doubtful; see the notes after them."], "migration_barrier_eV": {"r2SCAN": 1.5, "HSE06": 1.57}, "r2SCAN_barrier_is_for_travel": "in all three dimensions", "directions": {"about": "These are r²SCAN's as relaxed, and those by extent count from form A. Directions and planes are in the conventional cell, and stand for their equivalents, which together may span more dimensions than one path does. All but the lowest had a lighter search, and so are upper bounds.", "r2SCAN_barriers_by_extent_of_travel_eV": {"in all three dimensions": 1.52}}, "path": {"about": "Structures and energies here are r²SCAN's as relaxed, before the final single points, and energies count from form A. A letter stands for all of a form's copies by symmetry, and a hop may be taken either way. Up to five of the lowest forms are listed, with those on the path. Other atoms than those named may lie well off their sites.", "forms": {"A": {"r2SCAN_energy_eV": 0.0, "is": "O between the sites. Nearest to the guest are 4 Cd at 2.23 Å."}, "B": {"r2SCAN_energy_eV": 1.59, "is": "O between the sites. Nearest to the guest are 3 Cd at 2.08 to 2.17 Å."}, "C": {"r2SCAN_energy_eV": 2.16, "is": "O between the sites. Nearest to the guest are 1 Te at 1.92 Å and 1 Cd at 2.12 Å."}}, "hops": [{"hop": 1, "between": ["A", "A"], "largest_moves": "O by 4.7 Å and Cd by 1.0 Å", "r2SCAN_energies_along_it_eV": [0.0, 0.86, 1.5, 1.52, 1.27, 0.6, 0.01], "is_the_highest": true}], "a_sequence_of_hops_that_repeats": [1], "at_the_highest_saddle": "Nearest to the guest are 3 Cd at 2.20 to 2.25 Å."}, "r2SCAN_as_relaxed_by_sites_in_the_supercell_eV": {"64": 1.54, "128": 1.52, "64, for the larger cell's form and saddle": 1.54}, "structures": {"about": "The cells are the host's r²SCAN ones. The atoms are those within 4.5 Å of the guest, in Å from it, as r²SCAN relaxed them. The saddle needn't lie beside the lowest form.", "space_group": "F-43m (216)", "conventional_cell_ang": [[6.557, 0.0, 0.0], [0.0, 6.557, 0.0], [0.0, 0.0, 6.557]], "supercell_ang": [[0.0, 13.115, 13.115], [13.115, 0.0, 13.115], [13.115, 13.115, 0.0]], "lowest_form": ["O 0.00 0.00 0.00", "Cd -1.29 -1.28 -1.28", "Cd 1.28 -1.29 1.29", "Cd 1.28 1.29 -1.29", "Cd -1.29 1.28 1.28", "Te 3.48 0.00 0.00", "Te -0.01 0.00 3.48", "Te -0.01 3.48 0.00", "Te -0.01 0.00 -3.49", "Te -0.01 -3.49 0.00", "Te -3.49 0.00 0.00"], "highest_saddle": ["O 0.00 0.00 0.00", "Cd 0.29 -0.01 -2.19", "Cd -2.19 -0.01 0.29", "Cd 0.38 2.19 0.36", "Cd 0.55 -2.94 0.56", "Te -1.61 2.08 -1.61", "Te -1.17 -1.74 2.39", "Te 2.39 -1.75 -1.17", "Te 2.27 1.42 2.28", "Cd 3.90 -0.17 0.59", "Cd 0.57 -0.16 3.91"]}, "notes_on_the_results": {"doubts": ["The lowest form's or the saddle's largest moves, in the smaller cell and then in HSE06, add up to over 0.8 Å, so HSE06's value is less sure."]}, "warnings_in_any_run_including_those_set_aside": {"cutoff_below_recommended": "The cutoff of 420 eV is below the recommended 500 eV.", "lost_moment": "An atom or the cell lost its initial magnetic moment.", "barrier_in_doubt": "The path is highest at an end point, so it has no barrier, to the accuracy of force_tolerance.", "neb_end_point": "The last end point is at least 1.164 eV higher than another geometry on the same side of the energy maximum, so the barrier from this end point is underestimated."}, "run_times": ["a first look at one charge, with several r²SCAN relaxations side by side, in our DFT code (65 atoms): 2,757 s on 16 vCPUs (AMD EPYC).", "a stretch of the search, which is many r²SCAN relaxations and elastic bands, in our DFT code, 4 runs (65 to 129 atoms): 4,130 to 6,433 s each on 16 vCPUs (AMD EPYC).", "r²SCAN single point, in our DFT code, 2 runs (65 atoms): 119 to 166 s each on 16 vCPUs (AMD EPYC).", "r²SCAN single point, at the higher cutoff and on the finer mesh, in our DFT code, 3 runs (129 atoms): 355 to 504 s each on 16 vCPUs (AMD EPYC).", "relaxations in r²SCAN and then in HSE06, in our DFT code (65 atoms): 744 s on 16 vCPUs (AMD EPYC).", "elastic bands in r²SCAN and then in HSE06, with their ends' relaxations, in our DFT code, 2 runs (65 atoms): 1,982 to 1,986 s each on 32 vCPUs (AMD EPYC).", "HSE06 single point, in our DFT code (65 atoms): 653 s on 16 vCPUs (AMD EPYC).", "r²SCAN single points that test a closed shell against spin-polarised states, in our DFT code (129 atoms): 840 s on 16 vCPUs (AMD EPYC).", "r²SCAN and HSE06 single points that test a closed shell against spin-polarised states, in our DFT code, 2 runs (65 atoms): 4,049 to 4,089 s each on 16 vCPUs (AMD EPYC)."]}